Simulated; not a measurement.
{"formula": "BaPtWO6", "space_group": "P312", "property": "electric field gradients and quadrupole couplings", "method": {"name": "r²SCAN", "program": "dft", "known_error": "In our tests on 74 crystals, 83 quadrupole couplings of various elements lay typically 10% from the measured ones, and within 25% four times in five, though small ones can be far off."}, "notes": ["The gradients are for atoms at rest. Vzz is the tensor's principal value of largest size. A coupling is the size of eQVzz/h, for the isotope's tabulated quadrupole moment Q (Stone, IAEA, INDC(NDS)-0833, 2021).", "Spin–orbit coupling is left out, which can move the gradients at and beside Pt and W. In our tests it moved some heavy elements' by next to nothing, and Bi's in Bi₂Se₃ by over half.", "We haven't compared a gradient at W with measurement, so the known error doesn't cover it.", "The remaining notes are on the crystal's structure and ground state.", "In our tests on compounds of Rh, Ir, Pd, Pt or Au with oxygen or a halogen, the gap in r²SCAN was typically 30 to 50% narrower than HSE06's, which may itself be too wide.", "With spin–orbit coupling a gap in r²SCAN is usually too narrow, so it needn't be nearer the real one than the gap without."], "values": {"sites": {"Ba": {"Vzz_1e21_V_per_m2": -10.2, "asymmetry": 0.0, "isotope": "137Ba", "quadrupole_coupling_size_MHz": 58.2, "highest_NQR_line_MHz": 29.1}, "Pt": {"Vzz_1e21_V_per_m2": null}, "W": {"Vzz_1e21_V_per_m2": 14.6, "asymmetry": 0.0}, "O": {"Vzz_1e21_V_per_m2": 9.23, "asymmetry": 0.23, "Vzz_axis": "towards a neighbouring Pt", "isotope": "17O", "quadrupole_coupling_size_MHz": 5.72, "highest_NQR_line_MHz": 1.7}}}, "structure": {"cell": {"a": 5.294, "c": 5.704}, "sites": [["Ba", "1a", 0, 0, 0], ["Pt", "1d", "1/3", "2/3", 0.5], ["W", "1f", "2/3", "1/3", 0.5], ["O", "6l", 0.388, 0.0126, 0.689]], "relaxed_in": "r²SCAN", "starting_structure": "a calculated one from the Alexandria database"}, "ground_state": {"method": "r²SCAN", "program": "dft", "energy_above_hull_meV_per_atom": 109, "magnetic_order": "none"}, "notes_on_the_results": {"notes": ["In 10²¹ V/m², Vzz comes out as +3.13 (asymmetry 0.00) at Pt. That isn't given as a value, since it's what is left of large parts that cancel, on which our codes have disagreed.", "By Löwdin's projections, O's p orbital along the axis of Vzz holds 1.50 electrons, and the two across it 1.70 each on average. These counts move charge from anions to cations, so they compare only between sites with like neighbours, and to about 0.03 electron. In our tests such counts followed large changes of a gradient, but not always those of about 10%."]}, "run_times": {"this_property": ["r²SCAN single point with electric field gradients (9 atoms, 7×7×7 k-mesh): 12 s on 4 vCPUs (AMD EPYC).", "r²SCAN single point (9 atoms, 7×7×7 k-mesh): 14 s on 4 vCPUs (AMD EPYC).", "Together these used 1.7 vCPU-minutes."]}}